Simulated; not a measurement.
{"formula": "KZnF3", "space_group": "Pm-3m", "property": "an insulator's onset of absorption, refractive index and limiting solar efficiency", "method": {"name": "an absorption spectrum, starting from the crystal as relaxed in r²SCAN", "program": "dft", "settings": {"gap": "G0W0", "wavelength": 589, "thickness": 500}, "run_in": "r²SCAN", "by_quantity": ["optical gap: r²SCAN with independent particles and G₀W₀'s gap, where absorption reaches 1 per μm; by direct transitions alone, 1.47 eV above the indirect gap", "band gap: G₀W₀ from r²SCAN", "birefringence: r²SCAN with independent particles and G₀W₀'s gap, at 589 nm; in size", "birefringence: r²SCAN with independent particles and G₀W₀'s gap, at long wavelengths; in size", "electronic permittivity: r²SCAN with independent particles and G₀W₀'s gap", "refractive index: r²SCAN with independent particles and G₀W₀'s gap, at 589 nm", "refractive index: r²SCAN with independent particles and G₀W₀'s gap, at long wavelengths"], "in_general": "Direct transitions are summed as independent particles, usually on r²SCAN's bands, and all are moved by one shift, to the chosen method's least direct gap. Excitons, local fields, phonons and spin–orbit coupling are left out. G₀W₀'s gap includes the DFT code's correction for its incomplete basis. Abbe numbers are typically a quarter too high, and absorption near the edge is often only half the measured. The DFT code gives the shifted dielectric function and the gap's transitions, from few k-points, since it interpolates by k·p theory. Our own scripts work out the absorption, indices, Kane energy and a film's limiting efficiency under NREL's ASTM G173 spectrum.", "caveats": ["A shift to G₀W₀'s gap, with no excitons to draw the absorption back down, tends to make the index and its dispersion too low, most where the gap is wide."]}, "notes": ["A shift to G₀W₀'s gap, with no excitons to draw the absorption back down, tends to make the index and its dispersion too low, most where the gap is wide. Our tests of the index and the Abbe number were with HSE06's gap."], "caution": "Some of these results are doubtful; see the notes after them.", "values": {"photon_energy_at_which_absorption_reaches_1_per_μm_in_eV": "10.22 (by direct transitions alone, 1.47 eV above the indirect gap)", "height_of_the_onset_of_absorption_above_the_band_gap_in_eV": 1.47, "Kane_energy_of_the_transition_across_the_least_direct_gap_in_eV": 7.48, "spread_of_the_onset_of_absorption_between_polarisations_in_eV": 0, "absorption_coefficient_at_589_nm_in_per_μm": 0, "limiting_solar_efficiency_of_a_film_500_nm_thick_in_%": 0, "refractive_index_at_589_nm": 1.44, "refractive_index_at_589_nm_if_that_lies_below_the_direct_gap": 1.44, "long-wave_refractive_index_by_independent_particles": 1.43, "electronic_permittivity_by_independent_particles": 2.06, "birefringence_at_589_nm": 0, "birefringence_at_589_nm_if_that_lies_below_the_direct_gap": 0, "long-wave_birefringence_by_independent_particles": 0, "Abbe_number": 132.2, "band_gap_by_G₀W₀_to_which_the_spectrum_is_moved_in_eV": 8.75}, "structure": {"cell": {"a": 4.046}, "sites": [["K", "1a", 0, 0, 0], ["Zn", "1b", 0.5, 0.5, 0.5], ["F", "3c", 0, 0.5, 0.5]], "relaxed_in": "r²SCAN", "starting_structure": "a measured one from the Crystallography Open Database"}, "notes_on_the_results": {"notes": ["Optical spectrum by independent particles, in the DFT code with r²SCAN, without excitons, local fields, phonons or spin–orbit coupling. Every transition is moved up by 3.61 eV, which makes the least direct gap the same as in G₀W₀ from r²SCAN, 10.22 eV. The band gap in G₀W₀ from r²SCAN is 8.75 eV, and without phonons nothing is absorbed between the two. G₀W₀'s gap includes the effect of the self-energy's off-diagonal terms.", "The transition across r²SCAN's least direct gap, at Γ, is allowed: its Kane energy 2|p|²/m is 7.48 eV, as a mean over polarisations. That is summed over the 3 transitions within about 0.03 eV of the lowest.", "Averaged over polarisations, absorption reaches 1 per μm (10⁴ cm⁻¹) at 10.22 eV, which is 1.47 eV above the band gap of 8.75 eV, and 10 per μm at 10.35 eV. At 589 nm (2.10 eV) there is none.", "Up to 17 eV, the mean ε₂ has peaks of 1.5 at 12.3 eV, 1.3 at 13.1 eV and 1.9 at 15.6 eV.", "With the ions held, the mean permittivity is 2.06 in the static limit, for a long-wave index of 1.43. At 589 nm the refractive index is 1.44. The index rises by 0.0033 from 656 to 486 nm, for an Abbe number of 132.2.", "So wide a gap takes little sunlight: a film 500 nm thick would have a limiting efficiency of 0.0%.", "The compact d levels of Zn converge very slowly with the basis in GW, so where they form a band edge, the gap rests on the DFT code's correction for that basis, and may be off by a few tenths of an eV. But its accuracy isn't established for Zn, where the error may be larger.", "The self-energy's off-diagonal terms, which G₀W₀ usually leaves out, are included here. They change its band gap by −0.16 eV, and that figure may be off by an amount that isn't measured for this crystal."], "on_the_method": {"caveats": ["The compact d levels of Zn converge very slowly with the basis in GW, so where they form a band edge, the gap rests on the DFT code's correction for that basis, and may be off by a few tenths of an eV. But its accuracy isn't established for Zn, where the error may be larger.", "The self-energy's off-diagonal terms, which G₀W₀ usually leaves out, are included here. They change its band gap by −0.16 eV, and that figure may be off by an amount that isn't measured for this crystal."]}}, "run_times": {"this_calculation": ["G₀W₀@r²SCAN quasiparticle energies with their ground state, 2 runs (5 atoms, 171 bands, 100 eV screening cutoff): 9 s (32 k-points) and 71 s (128 k-points) on 4 vCPUs (Intel Xeon).", "G₀W₀@r²SCAN quasiparticle energies without the basis correction, with their ground state (5 atoms, 128 k-points, 171 bands, 100 eV screening cutoff): 60 s on 4 vCPUs (Intel Xeon).", "G₀W₀@r²SCAN quasiparticle energies with the basis correction, with their ground state (5 atoms, 128 k-points, 124 bands, 100 eV screening cutoff): 35 s on 4 vCPUs (Intel Xeon).", "G₀W₀@r²SCAN quasiparticle energies with the basis correction and off-diagonal terms, with their ground state (5 atoms, 128 k-points, 124 bands, 100 eV screening cutoff): 45 s on 4 vCPUs (Intel Xeon).", "r²SCAN single point with band energies (5 atoms, 128 k-points, bands at 10 k-points): 1 s on 4 vCPUs (AMD EPYC).", "r²SCAN single point with independent-particle optics (5 atoms, 256 k-points, 18 empty bands, k·p interpolation between the k-points): 14 s on 4 vCPUs (Intel Xeon).", "r²SCAN single point with independent-particle optics (5 atoms, 256 k-points, 1 k-point for the optics, 12 empty bands): 4 s on 4 vCPUs (AMD EPYC).", "Together these used 16 vCPU-minutes."]}}